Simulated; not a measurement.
{"formula": "Sr3Ga3SbSi2O14", "space_group": "P321", "property": "point defect", "of": {"defect": "Ga vacancy"}, "method": {"name": "HSE06 supercell at one k-point, with the atoms held where r²SCAN left them after a search in PBEsol, and corrected for its size", "program": "VASP 6.6.1, with our DFT code for the band gap and the permittivities, and pydefect 0.10.1 for the correction", "known_error": "This sort of defect wasn't checked systematically, but donors' levels deeper than 0.1 eV were 0.3 eV from measured ones on average, and anion vacancies' 0.5 eV; it binds localised holes less deeply than our study in r²SCAN, by up to 2 eV in the widest gaps."}, "notes": ["Charges from +3 to −3 were calculated, in a supercell of 69 atoms whose images lie 9.7 Å apart. There, at one mean-value k-point, away from Γ, VASP relaxed 57 defect structures with PBEsol, and then, with r²SCAN, the best at each charge that the defect held. A relaxation stops, often at its first step in the second functional, once it is predicted to gain under 4 meV more in the first or 8 meV in the second, and that gain is counted. One that runs out of steps may have up to 50 meV left. The size correction (after Kumagai and Oba) uses a static permittivity of 10.7 to 16.2 by axis.", "VASP then ran HSE06 on seven of the defect's structures and on the perfect cell, with the atoms held. Those are the states that were stable in r²SCAN or might become so, and the hybrid hasn't tested any other charge. The valence-band top is the perfect cell's highest level, moved by r²SCAN's step from its k-point to the true top, and the gap of 5.5 eV is HSE06's by our DFT code. These values leave out spin–orbit coupling, which hardly changes the ground state's gap.", "At a charge of −1 or above, the vacancy's holes can bond the anions around it in many ways. So further starting structures brought those anions together, or moved one towards the empty site. The most promising new structures, if any, were also relaxed in r²SCAN, and count where it finds them clearly lower. A still lower one isn't ruled out.", "Only the nearest neighbours are listed, so longer bonds may be left out.", "The remaining notes are on the crystal's structure and ground state.", "The gap in r²SCAN is typically 20 to 30% too narrow, by our tests."], "caution": "Some of these results are doubtful; see the notes after them.", "values": {"host_band_gap_eV": 5.51, "stable_charges": [3, 2, 1, -3], "transition_levels": [{"charges": "+3/+2", "above_valence_band_eV": 1.17, "below_conduction_band_eV": 4.34}, {"charges": "+2/+1", "above_valence_band_eV": 1.27, "below_conduction_band_eV": 4.25}, {"charges": "+1/-3", "above_valence_band_eV": 2.43, "below_conduction_band_eV": 3.08}]}, "structure": {"cell": {"a": 8.286, "c": 5.091}, "sites": [["Sr", "3e", 0.4324, 0, 0], ["Ga", "3f", 0.7493, 0, 0.5], ["Sb", "1a", 0, 0, 0], ["Si", "2d", "1/3", "2/3", 0.4674], ["O", "2d", "1/3", "2/3", 0.7812], ["O", "6g", 0.094, 0.2223, 0.7711], ["O", "6g", 0.1681, 0.6952, 0.3348]], "relaxed_in": "r²SCAN", "starting_structure": "a calculated one from the Materials Cloud three-dimensional crystals database, as copied in the data set Massive Atomic Diversity"}, "ground_state": {"method": "r²SCAN", "program": "our DFT code", "energy_above_hull_meV_per_atom": 0, "magnetic_order": "none"}, "notes_on_the_results": {"notes": ["A hybrid can put a charge's structures and spins in another order than r²SCAN does, and tends to favour bonds between anions. So any other one that r²SCAN had relaxed was to be repeated too, if by r²SCAN's differences of energy it would come within 0.2 eV of being stable in HSE06, or within 0.8 eV where it has more such bonds than r²SCAN's choice. That added six runs, at a charge of +2, +1, −1 and −2. For the charge of +1, a state with one more such bond and no unpaired electron lies 0.27 eV below the first one that HSE06 ran, and takes its place. r²SCAN had put it about as low as its own choice.", "As the Fermi level rises through the gap, the defect's charge goes from +3 to +2, then +1, then −3. (+3/+2) lies 1.17 eV above the valence-band top and 4.34 eV below the conduction-band bottom. (+2/+1) lies 1.27 eV above the valence-band top and 4.25 eV below the conduction-band bottom. (+1/−3) lies 2.43 eV above the valence-band top and 3.08 eV below the conduction-band bottom. It takes more than one electron at once (negative U), and there the charge 0 lies 0.40 eV higher, −1 lies 0.13 eV higher and −2 lies 0.25 eV higher.", "Counting from the valence-band top, the study from r²SCAN's energies, in the same gap, has (+3/+2) at 0.81 eV; (+2/+1) at 1.49 eV; (+1/−2) unsettled at 2.17 eV; (−2/−3) at 2.95 eV. That study's energy at a charge of −2 isn't plain r²SCAN's, whose self-interaction tends to spread a carrier. The trapped hole's energy is taken from its orbital, as calculated in the same structure without that carrier.", "At a charge of −3, its 4 nearest O (at first 1.83 to 1.86 Å away) move about 0.2 Å outwards. At a charge of +1, one O atom nearby moves 2.1 Å, into the empty site, and then has 2 O at 1.38 to 1.54 Å. At a charge of +2, with one unpaired electron and 79% of the atoms' spin on two O, one O atom nearby moves 2.2 Å, into the empty site, and then has 2 O at 1.35 to 1.52 Å. At a charge of +3, one O atom nearby moves 1.7 Å, into the empty site, and then has 2 O at 1.30 to 1.51 Å, while one other O atom moves 1.5 Å towards the site, and 4 atoms have between them formed 3 O–O bonds of 1.30 to 1.52 Å.", "At a charge of +3, HSE06 leaves a force of 1.5 eV/Å, net of any in the perfect cell, on an atom, so that state might gain up to some tenths of an eV by relaxing. With self-interaction taken out, the study in r²SCAN traps a hole 2.95 eV from the valence-band top, at a charge of −2. Methods can differ by half an eV or more on such a carrier, even on one structure.", "The charge +2 is stable by only 0.05 eV, which is within this method's error, so it may not be stable at all. In the study in r²SCAN, the last hole at a charge of +3 is bound hardly more deeply, if at all, than one that traps itself in the perfect crystal, which gains 1.07 eV with its self-interaction avoided. So it may belong or pass to the host, and that charge may not be stable. HSE06 often makes so wide a gap too narrow, by a few tenths of an eV or, in the widest, by over 2 eV, so levels may lie further from one edge or both than is given, and one just inside the true gap may be missed."]}, "run_times": {"this_property": ["Our DFT code, r²SCAN single point (23 atoms, 36 k-points): 17 s on 4 vCPUs (AMD EPYC).", "Our DFT code, HSE06 single point with band energies (23 atoms, 36 k-points, bands at 2 k-points): 90 s on 16 vCPUs (AMD EPYC).", "Our DFT code, r²SCAN single point with band energies (23 atoms, 72 k-points, bands at 4 k-points): 17 s on 4 vCPUs (AMD EPYC).", "Our DFT code, r²SCAN DFPT Γ-point phonons, permittivity and Born charges with their ground state (23 atoms, 36 k-points, further k-points of its own for the field's response): 61 s on 16 vCPUs (AMD EPYC).", "pydefect, finite-size charge corrections, 82 runs: 2 to 5 s each on 4 vCPUs, summing to 3.4 min.", "Its runs, timed or not, include those on the perfect crystal, and the semilocal search for the defect's structures."]}}